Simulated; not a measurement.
{"series": "Wet etching by water, with 4 further water molecules: MH₂ with two M′H₃ groups, one of which leaves", "what_changes": "the elements M and M′", "about": "These values are gathered from the members' own records, and the series may have further members that aren't given here. A pair of members is compared in the methods that have both. The methods disagree on it if two put it in opposite orders, each by more than any stated margin, and it's otherwise too close to tell if one is within that margin. Signs are counted likewise. A percentage is null where the mean size is within the margin. Agreement between methods doesn't show that they're right.", "quantities": [{"quantity": "the free-energy barrier at 25 °C, in kJ/mol, as the largest rise from the separate reactants, their complex or an intermediate", "methods_and_checks": ["Each cluster is a free molecule, whose name gives the bond that breaks after a dash, or as atoms 1 and 2 of its SMILES, and one step's rate isn't a film's etch rate. The functionals' values are def2-TZVPD single points by PySCF 2.15.1, in SMD water unless another continuum is named, on B3LYP-D4's structures, which a learned potential proposed, and with B3LYP-D4's vibrations. Any CCSD(T) is Psi4 1.11's DLPNO, with MP2's correction to the basis limit and ωB97M-V's solvation. The separate reactants are the cluster alone, and the etchant with its waters, each at 1 mol/L but for water, which is pure. Every method's barrier is along the path whose top is the lowest found by ωB97M-V, though it may start from a minimum beside that path, and every method's highest free energy is on that same path, which needn't be the lowest by the other methods. These calculations missed their check against measurements. ωB97M-V's barriers are 13 kJ/mol (17%) off on average for molecules in water, and order 49 of 53 clearly different pairs rightly, but its differences are about as far off as the measured ones are large. Against films' etch rates it's 27 kJ/mol (30%) off for Si, Ge and their compounds, and 44 (54%) too low for metals' oxides. It orders only 24 of 35 clear pairs of films rightly, and wrongly makes nitride faster than silica in dilute HF, and Ge slower than Si in H₂O₂."], "members": [{"member": "SiH₂(SiH₃)–SiH₃", "note": "Direct.", "ωB97M-V": 127.9, "PBE0-D3(BJ)": 122.8, "r²SCAN-D4": 119.2, "LC-ωPBE-D3(BJ)": 135.7, "CCSD(T)": 148.8, "ωB97M-V in C-PCM": 142.5}, {"member": "SiH₂(GeH₃)–GeH₃", "note": "Direct.", "ωB97M-V": 119.2, "PBE0-D3(BJ)": 123.9, "r²SCAN-D4": 115.8, "LC-ωPBE-D3(BJ)": 138.0, "ωB97M-V in C-PCM": 130.6}, {"member": "GeH₂(SiH₃)–SiH₃", "note": "Direct. Its record lists a doubt.", "ωB97M-V": 196.8, "PBE0-D3(BJ)": 198.0, "r²SCAN-D4": 199.5, "LC-ωPBE-D3(BJ)": 209.0, "ωB97M-V in C-PCM": 216.4}, {"member": "GeH₂(GeH₃)–GeH₃", "note": "Direct.", "ωB97M-V": 171.7, "PBE0-D3(BJ)": 165.8, "r²SCAN-D4": 160.5, "LC-ωPBE-D3(BJ)": 181.0, "ωB97M-V in C-PCM": 187.5}], "agreement": {"margin": 4.0, "all methods": {"on_each_member's_sign": {"agree": 4, "disagree": 0}, "on_each_pair's_order": {"agree": 5, "disagree": 0, "too_close_to_tell": 1}}, "PBE0-D3(BJ) against ωB97M-V": {"on_each_member's_sign": {"agree": 4, "disagree": 0}, "on_each_pair's_order": {"agree": 5, "disagree": 0, "too_close_to_tell": 1}, "mean_difference": -1.27, "mean_absolute_difference_as_percent_of_the_mean_size": 2.7, "mean_absolute_difference_in_changes_between_members_as_percent_of_their_mean_size": 13.8}, "r²SCAN-D4 against ωB97M-V": {"on_each_member's_sign": {"agree": 4, "disagree": 0}, "on_each_pair's_order": {"agree": 5, "disagree": 0, "too_close_to_tell": 1}, "mean_difference": -5.15, "mean_absolute_difference_as_percent_of_the_mean_size": 4.2, "mean_absolute_difference_in_changes_between_members_as_percent_of_their_mean_size": 17.0}, "LC-ωPBE-D3(BJ) against ωB97M-V": {"on_each_member's_sign": {"agree": 4, "disagree": 0}, "on_each_pair's_order": {"agree": 5, "disagree": 0, "too_close_to_tell": 1}, "mean_difference": 12.0, "mean_absolute_difference_as_percent_of_the_mean_size": 7.8, "mean_absolute_difference_in_changes_between_members_as_percent_of_their_mean_size": 13.0}, "ωB97M-V in C-PCM against ωB97M-V": {"on_each_member's_sign": {"agree": 4, "disagree": 0}, "on_each_pair's_order": {"agree": 6, "disagree": 0}, "mean_difference": 15.3, "mean_absolute_difference_as_percent_of_the_mean_size": 10.0, "mean_absolute_difference_in_changes_between_members_as_percent_of_their_mean_size": 9.3}}}, {"quantity": "the path's highest free energy above the separate reactants at 25 °C, in kJ/mol", "methods_and_checks": ["Each cluster is a free molecule, whose name gives the bond that breaks after a dash, or as atoms 1 and 2 of its SMILES, and one step's rate isn't a film's etch rate. The functionals' values are def2-TZVPD single points by PySCF 2.15.1, in SMD water unless another continuum is named, on B3LYP-D4's structures, which a learned potential proposed, and with B3LYP-D4's vibrations. Any CCSD(T) is Psi4 1.11's DLPNO, with MP2's correction to the basis limit and ωB97M-V's solvation. The separate reactants are the cluster alone, and the etchant with its waters, each at 1 mol/L but for water, which is pure. Every method's barrier is along the path whose top is the lowest found by ωB97M-V, though it may start from a minimum beside that path, and every method's highest free energy is on that same path, which needn't be the lowest by the other methods. These calculations missed their check against measurements. ωB97M-V's barriers are 13 kJ/mol (17%) off on average for molecules in water, and order 49 of 53 clearly different pairs rightly, but its differences are about as far off as the measured ones are large. Against films' etch rates it's 27 kJ/mol (30%) off for Si, Ge and their compounds, and 44 (54%) too low for metals' oxides. It orders only 24 of 35 clear pairs of films rightly, and wrongly makes nitride faster than silica in dilute HF, and Ge slower than Si in H₂O₂."], "members": [{"member": "SiH₂(SiH₃)–SiH₃", "ωB97M-V": 127.9, "PBE0-D3(BJ)": 122.8, "r²SCAN-D4": 119.2, "LC-ωPBE-D3(BJ)": 135.7, "CCSD(T)": 148.8, "ωB97M-V in C-PCM": 142.5}, {"member": "SiH₂(GeH₃)–GeH₃", "ωB97M-V": 119.2, "PBE0-D3(BJ)": 123.9, "r²SCAN-D4": 115.8, "LC-ωPBE-D3(BJ)": 138.0, "ωB97M-V in C-PCM": 130.6}, {"member": "GeH₂(SiH₃)–SiH₃", "ωB97M-V": 196.8, "PBE0-D3(BJ)": 198.0, "r²SCAN-D4": 199.5, "LC-ωPBE-D3(BJ)": 209.0, "ωB97M-V in C-PCM": 216.4}, {"member": "GeH₂(GeH₃)–GeH₃", "ωB97M-V": 171.7, "PBE0-D3(BJ)": 165.8, "r²SCAN-D4": 160.5, "LC-ωPBE-D3(BJ)": 181.0, "ωB97M-V in C-PCM": 187.5}], "agreement": {"margin": 4.0, "all methods": {"on_each_member's_sign": {"agree": 4, "disagree": 0}, "on_each_pair's_order": {"agree": 5, "disagree": 0, "too_close_to_tell": 1}}, "PBE0-D3(BJ) against ωB97M-V": {"on_each_member's_sign": {"agree": 4, "disagree": 0}, "on_each_pair's_order": {"agree": 5, "disagree": 0, "too_close_to_tell": 1}, "mean_difference": -1.27, "mean_absolute_difference_as_percent_of_the_mean_size": 2.7, "mean_absolute_difference_in_changes_between_members_as_percent_of_their_mean_size": 13.8}, "r²SCAN-D4 against ωB97M-V": {"on_each_member's_sign": {"agree": 4, "disagree": 0}, "on_each_pair's_order": {"agree": 5, "disagree": 0, "too_close_to_tell": 1}, "mean_difference": -5.15, "mean_absolute_difference_as_percent_of_the_mean_size": 4.2, "mean_absolute_difference_in_changes_between_members_as_percent_of_their_mean_size": 17.0}, "LC-ωPBE-D3(BJ) against ωB97M-V": {"on_each_member's_sign": {"agree": 4, "disagree": 0}, "on_each_pair's_order": {"agree": 5, "disagree": 0, "too_close_to_tell": 1}, "mean_difference": 12.0, "mean_absolute_difference_as_percent_of_the_mean_size": 7.8, "mean_absolute_difference_in_changes_between_members_as_percent_of_their_mean_size": 13.0}, "ωB97M-V in C-PCM against ωB97M-V": {"on_each_member's_sign": {"agree": 4, "disagree": 0}, "on_each_pair's_order": {"agree": 6, "disagree": 0}, "mean_difference": 15.3, "mean_absolute_difference_as_percent_of_the_mean_size": 10.0, "mean_absolute_difference_in_changes_between_members_as_percent_of_their_mean_size": 9.3}}}, {"quantity": "the free energy of the whole reaction with the neutral reagent, between separate molecules with no explicit water at 25 °C, in kJ/mol", "methods_and_checks": ["Each cluster is a free molecule, whose name gives the bond that breaks after a dash, or as atoms 1 and 2 of its SMILES, and one step's rate isn't a film's etch rate. The functionals' values are def2-TZVPD single points by PySCF 2.15.1, in SMD water unless another continuum is named, on B3LYP-D4's structures, which a learned potential proposed, and with B3LYP-D4's vibrations. Any CCSD(T) is Psi4 1.11's DLPNO, with MP2's correction to the basis limit and ωB97M-V's solvation. The separate reactants are the cluster alone, and the etchant with its waters, each at 1 mol/L but for water, which is pure.", "Against eight measured equilibria, ωB97M-V's net reactions are 28 kJ/mol (109%) too favourable for the four in which HF replaces a borate's OH, and 6 (47%) off on average for the rest."], "members": [{"member": "SiH₂(SiH₃)–SiH₃", "ωB97M-V": -72.9, "PBE0-D3(BJ)": -51.1, "r²SCAN-D4": -63.9, "LC-ωPBE-D3(BJ)": -58.8, "CCSD(T)": -66.5, "ωB97M-V in C-PCM": -77.0}, {"member": "SiH₂(GeH₃)–GeH₃", "ωB97M-V": -59.7, "PBE0-D3(BJ)": -43.1, "r²SCAN-D4": -55.2, "LC-ωPBE-D3(BJ)": -50.8, "CCSD(T)": -54.7, "ωB97M-V in C-PCM": -63.8}, {"member": "GeH₂(SiH₃)–SiH₃", "ωB97M-V": -3.8, "PBE0-D3(BJ)": 12.1, "r²SCAN-D4": 2.0, "LC-ωPBE-D3(BJ)": 5.4, "CCSD(T)": 4.0, "ωB97M-V in C-PCM": -3.7}, {"member": "GeH₂(GeH₃)–GeH₃", "ωB97M-V": 8.3, "PBE0-D3(BJ)": 20.3, "r²SCAN-D4": 10.3, "LC-ωPBE-D3(BJ)": 12.8, "CCSD(T)": 15.0, "ωB97M-V in C-PCM": 9.5}], "agreement": {"margin": 4.0, "all methods": {"on_each_member's_sign": {"agree": 3, "disagree": 0, "too_close_to_tell": 1}, "on_each_pair's_order": {"agree": 6, "disagree": 0}}, "PBE0-D3(BJ) against ωB97M-V": {"on_each_member's_sign": {"agree": 3, "disagree": 0, "too_close_to_tell": 1}, "on_each_pair's_order": {"agree": 6, "disagree": 0}, "mean_difference": 16.6, "mean_absolute_difference_as_percent_of_the_mean_size": 45.8, "mean_absolute_difference_in_changes_between_members_as_percent_of_their_mean_size": 10.1}, "r²SCAN-D4 against ωB97M-V": {"on_each_member's_sign": {"agree": 3, "disagree": 0, "too_close_to_tell": 1}, "on_each_pair's_order": {"agree": 6, "disagree": 0}, "mean_difference": 5.33, "mean_absolute_difference_as_percent_of_the_mean_size": 14.7, "mean_absolute_difference_in_changes_between_members_as_percent_of_their_mean_size": 7.4}, "LC-ωPBE-D3(BJ) against ωB97M-V": {"on_each_member's_sign": {"agree": 3, "disagree": 0, "too_close_to_tell": 1}, "on_each_pair's_order": {"agree": 6, "disagree": 0}, "mean_difference": 9.18, "mean_absolute_difference_as_percent_of_the_mean_size": 25.4, "mean_absolute_difference_in_changes_between_members_as_percent_of_their_mean_size": 9.7}, "CCSD(T) against ωB97M-V": {"on_each_member's_sign": {"agree": 3, "disagree": 0, "too_close_to_tell": 1}, "on_each_pair's_order": {"agree": 6, "disagree": 0}, "mean_difference": 6.48, "mean_absolute_difference_as_percent_of_the_mean_size": 17.9, "mean_absolute_difference_in_changes_between_members_as_percent_of_their_mean_size": 2.9}, "ωB97M-V in C-PCM against ωB97M-V": {"on_each_member's_sign": {"agree": 3, "disagree": 0, "too_close_to_tell": 1}, "on_each_pair's_order": {"agree": 6, "disagree": 0}, "mean_difference": -1.72, "mean_absolute_difference_as_percent_of_the_mean_size": 6.6, "mean_absolute_difference_in_changes_between_members_as_percent_of_their_mean_size": 6.7}}}]}